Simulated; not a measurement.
{"series": "A molecule breaks one of a surface atom's bonds (the etchant: HF; the surface: Ge(111), with one H on each top Ge atom; the site: 1; the bond: to *Ge (a back bond); the atom's end groups: H(OH)₂; the atom's bonds to the solid: 1; the added atom: Si)", "what_changes": "the proton's relay", "about": "These values are gathered from the members' own records, and the series may have further members that aren't given here. A pair of members is compared in the methods that have both. The methods disagree on it if two put it in opposite orders, each by more than any stated margin, and it's otherwise too close to tell if one is within that margin. Signs are counted likewise. A percentage is null where the mean size is within the margin. Agreement between methods doesn't show that they're right.", "quantities": [{"quantity": "the barrier from the lowest earlier minimum on the surface to the saddle, in eV", "methods_and_checks": ["Plane-wave PAW DFT on slabs in VASP 6.6.1, with no zero-point terms. A learned potential proposed the structures, r²SCAN+rVV10 converged them, and any other method is a single point on those. Where 17 saddles from the same search were set against experiments, mostly for small molecules on silicon and metals, r²SCAN+rVV10's energy from the gas was off by 0.38 eV on average (70% of their mean size), and too low in 16. Against seven measured activation energies of eliminations from silanes, halodisilanes and germanes in the gas, r²SCAN+rVV10 with zero-point terms was off by 0.18 eV on average (8%), and missed our mark on the changes between like reactions (0.28 eV off, or about 100% of their mean size). On those molecules ωB97M-V (7%) and CCSD(T) (5%) met our marks. The highest step of one atom's removal didn't predict the measured activation energies of eight whole etches of Si and SiO₂, and missed our mark. Three of those, all by halogens or their atoms, had a stage for which no path to a stable product was found, and the other five were off by 0.8 eV on average (about 80%). These checks, and any counts of repeated searches, are from calculations in our DFT code, another code. The quickest 26 of 28 steps that were searched afresh in both codes had the same sort of outcome, though in one a search found only a part of the path. Their r²SCAN+rVV10 barriers and other energies differed by a mean 0.018 eV (under 2%), and by at most 0.05 eV but for two reaction energies (0.13 and 0.28 eV), whose searches probably found different products. The other 2 weren't compared. RPBE has no dispersion term, so can put a state that dispersion binds, as it does a large adsorbed molecule, far too high. The methods' agreement is therefore also counted without it. A value “on a cluster” is a hybrid's on the slab, corrected to the named method on a cluster that is cut from it, and so isn't independent of that hybrid's."], "members": [{"member": "H₂O", "r²SCAN+rVV10": 1.01, "HSE06-D3(BJ)": 1.15, "rev-vdW-DF2": 0.94, "RPBE": 1.16, "ωB97M-V on a cluster": 1.05}, {"member": "none", "r²SCAN+rVV10": 1.44, "CCSD(T) on a cluster": 1.75, "HSE06-D3(BJ)": 1.6, "rev-vdW-DF2": 1.35, "RPBE": 1.37, "ωB97M-V on a cluster": 1.63}], "agreement": {"margin": 0.03, "all methods but RPBE and ωB97M-V on a cluster and CCSD(T) on a cluster": {"on_each_member's_sign": {"agree": 2, "disagree": 0}, "on_each_pair's_order": {"agree": 1, "disagree": 0}}, "all methods": {"on_each_member's_sign": {"agree": 2, "disagree": 0}, "on_each_pair's_order": {"agree": 1, "disagree": 0}}, "HSE06-D3(BJ) against r²SCAN+rVV10": {"on_each_member's_sign": {"agree": 2, "disagree": 0}, "on_each_pair's_order": {"agree": 1, "disagree": 0}, "mean_difference": 0.15, "mean_absolute_difference_as_percent_of_the_mean_size": 12.2, "mean_absolute_difference_in_changes_between_members_as_percent_of_their_mean_size": 4.7}, "rev-vdW-DF2 against r²SCAN+rVV10": {"on_each_member's_sign": {"agree": 2, "disagree": 0}, "on_each_pair's_order": {"agree": 1, "disagree": 0}, "mean_difference": -0.08, "mean_absolute_difference_as_percent_of_the_mean_size": 6.5, "mean_absolute_difference_in_changes_between_members_as_percent_of_their_mean_size": 4.7}, "RPBE against r²SCAN+rVV10": {"on_each_member's_sign": {"agree": 2, "disagree": 0}, "on_each_pair's_order": {"agree": 1, "disagree": 0}, "mean_difference": 0.04, "mean_absolute_difference_as_percent_of_the_mean_size": 9.0, "mean_absolute_difference_in_changes_between_members_as_percent_of_their_mean_size": 51.2}, "ωB97M-V on a cluster against r²SCAN+rVV10": {"on_each_member's_sign": {"agree": 2, "disagree": 0}, "on_each_pair's_order": {"agree": 1, "disagree": 0}, "mean_difference": 0.115, "mean_absolute_difference_as_percent_of_the_mean_size": 9.4, "mean_absolute_difference_in_changes_between_members_as_percent_of_their_mean_size": 34.9}}}, {"quantity": "the largest rise on the whole way from the reactants to the products, any desorption included, in eV", "methods_and_checks": ["Plane-wave PAW DFT on slabs in VASP 6.6.1, with no zero-point terms. A learned potential proposed the structures, r²SCAN+rVV10 converged them, and any other method is a single point on those. Where 17 saddles from the same search were set against experiments, mostly for small molecules on silicon and metals, r²SCAN+rVV10's energy from the gas was off by 0.38 eV on average (70% of their mean size), and too low in 16. Against seven measured activation energies of eliminations from silanes, halodisilanes and germanes in the gas, r²SCAN+rVV10 with zero-point terms was off by 0.18 eV on average (8%), and missed our mark on the changes between like reactions (0.28 eV off, or about 100% of their mean size). On those molecules ωB97M-V (7%) and CCSD(T) (5%) met our marks. The highest step of one atom's removal didn't predict the measured activation energies of eight whole etches of Si and SiO₂, and missed our mark. Three of those, all by halogens or their atoms, had a stage for which no path to a stable product was found, and the other five were off by 0.8 eV on average (about 80%). These checks, and any counts of repeated searches, are from calculations in our DFT code, another code. The quickest 26 of 28 steps that were searched afresh in both codes had the same sort of outcome, though in one a search found only a part of the path. Their r²SCAN+rVV10 barriers and other energies differed by a mean 0.018 eV (under 2%), and by at most 0.05 eV but for two reaction energies (0.13 and 0.28 eV), whose searches probably found different products. The other 2 weren't compared. RPBE has no dispersion term, so can put a state that dispersion binds, as it does a large adsorbed molecule, far too high. The methods' agreement is therefore also counted without it. A value “on a cluster” is a hybrid's on the slab, corrected to the named method on a cluster that is cut from it, and so isn't independent of that hybrid's."], "members": [{"member": "H₂O", "r²SCAN+rVV10": 1.01, "HSE06-D3(BJ)": 1.15, "rev-vdW-DF2": 0.94, "RPBE": 1.16, "ωB97M-V on a cluster": 1.05}, {"member": "none", "r²SCAN+rVV10": 1.44, "CCSD(T) on a cluster": 1.75, "HSE06-D3(BJ)": 1.6, "rev-vdW-DF2": 1.35, "RPBE": 1.37, "ωB97M-V on a cluster": 1.63}], "agreement": {"margin": 0.03, "all methods but RPBE and ωB97M-V on a cluster and CCSD(T) on a cluster": {"on_each_member's_sign": {"agree": 2, "disagree": 0}, "on_each_pair's_order": {"agree": 1, "disagree": 0}}, "all methods": {"on_each_member's_sign": {"agree": 2, "disagree": 0}, "on_each_pair's_order": {"agree": 1, "disagree": 0}}, "HSE06-D3(BJ) against r²SCAN+rVV10": {"on_each_member's_sign": {"agree": 2, "disagree": 0}, "on_each_pair's_order": {"agree": 1, "disagree": 0}, "mean_difference": 0.15, "mean_absolute_difference_as_percent_of_the_mean_size": 12.2, "mean_absolute_difference_in_changes_between_members_as_percent_of_their_mean_size": 4.7}, "rev-vdW-DF2 against r²SCAN+rVV10": {"on_each_member's_sign": {"agree": 2, "disagree": 0}, "on_each_pair's_order": {"agree": 1, "disagree": 0}, "mean_difference": -0.08, "mean_absolute_difference_as_percent_of_the_mean_size": 6.5, "mean_absolute_difference_in_changes_between_members_as_percent_of_their_mean_size": 4.7}, "RPBE against r²SCAN+rVV10": {"on_each_member's_sign": {"agree": 2, "disagree": 0}, "on_each_pair's_order": {"agree": 1, "disagree": 0}, "mean_difference": 0.04, "mean_absolute_difference_as_percent_of_the_mean_size": 9.0, "mean_absolute_difference_in_changes_between_members_as_percent_of_their_mean_size": 51.2}, "ωB97M-V on a cluster against r²SCAN+rVV10": {"on_each_member's_sign": {"agree": 2, "disagree": 0}, "on_each_pair's_order": {"agree": 1, "disagree": 0}, "mean_difference": 0.115, "mean_absolute_difference_as_percent_of_the_mean_size": 9.4, "mean_absolute_difference_in_changes_between_members_as_percent_of_their_mean_size": 34.9}}}, {"quantity": "the saddle's energy from the gas, in eV", "methods_and_checks": ["Plane-wave PAW DFT on slabs in VASP 6.6.1, with no zero-point terms. A learned potential proposed the structures, r²SCAN+rVV10 converged them, and any other method is a single point on those. Where 17 saddles from the same search were set against experiments, mostly for small molecules on silicon and metals, r²SCAN+rVV10's energy from the gas was off by 0.38 eV on average (70% of their mean size), and too low in 16. Against seven measured activation energies of eliminations from silanes, halodisilanes and germanes in the gas, r²SCAN+rVV10 with zero-point terms was off by 0.18 eV on average (8%), and missed our mark on the changes between like reactions (0.28 eV off, or about 100% of their mean size). On those molecules ωB97M-V (7%) and CCSD(T) (5%) met our marks. The highest step of one atom's removal didn't predict the measured activation energies of eight whole etches of Si and SiO₂, and missed our mark. Three of those, all by halogens or their atoms, had a stage for which no path to a stable product was found, and the other five were off by 0.8 eV on average (about 80%). These checks, and any counts of repeated searches, are from calculations in our DFT code, another code. The quickest 26 of 28 steps that were searched afresh in both codes had the same sort of outcome, though in one a search found only a part of the path. Their r²SCAN+rVV10 barriers and other energies differed by a mean 0.018 eV (under 2%), and by at most 0.05 eV but for two reaction energies (0.13 and 0.28 eV), whose searches probably found different products. The other 2 weren't compared. RPBE has no dispersion term, so can put a state that dispersion binds, as it does a large adsorbed molecule, far too high. The methods' agreement is therefore also counted without it. A value “on a cluster” is a hybrid's on the slab, corrected to the named method on a cluster that is cut from it, and so isn't independent of that hybrid's."], "members": [{"member": "H₂O", "r²SCAN+rVV10": -0.16, "HSE06-D3(BJ)": 0.07, "rev-vdW-DF2": -0.15, "RPBE": 0.54, "ωB97M-V on a cluster": 0.04}, {"member": "none", "r²SCAN+rVV10": 0.94, "CCSD(T) on a cluster": 1.35, "HSE06-D3(BJ)": 1.16, "rev-vdW-DF2": 0.9, "RPBE": 1.16, "ωB97M-V on a cluster": 1.2}], "agreement": {"margin": 0.03, "all methods but RPBE and ωB97M-V on a cluster and CCSD(T) on a cluster": {"on_each_member's_sign": {"agree": 1, "disagree": 1}, "on_each_pair's_order": {"agree": 1, "disagree": 0}}, "all methods": {"on_each_member's_sign": {"agree": 1, "disagree": 1}, "on_each_pair's_order": {"agree": 1, "disagree": 0}}, "HSE06-D3(BJ) against r²SCAN+rVV10": {"on_each_member's_sign": {"agree": 1, "disagree": 1}, "on_each_pair's_order": {"agree": 1, "disagree": 0}, "mean_difference": 0.225, "mean_absolute_difference_as_percent_of_the_mean_size": 40.9, "mean_absolute_difference_in_changes_between_members_as_percent_of_their_mean_size": 0.9}, "rev-vdW-DF2 against r²SCAN+rVV10": {"on_each_member's_sign": {"agree": 2, "disagree": 0}, "on_each_pair's_order": {"agree": 1, "disagree": 0}, "mean_difference": -0.015, "mean_absolute_difference_as_percent_of_the_mean_size": 4.5, "mean_absolute_difference_in_changes_between_members_as_percent_of_their_mean_size": 4.5}, "RPBE against r²SCAN+rVV10": {"on_each_member's_sign": {"agree": 1, "disagree": 1}, "on_each_pair's_order": {"agree": 1, "disagree": 0}, "mean_difference": 0.46, "mean_absolute_difference_as_percent_of_the_mean_size": 83.6, "mean_absolute_difference_in_changes_between_members_as_percent_of_their_mean_size": 43.6}, "ωB97M-V on a cluster against r²SCAN+rVV10": {"on_each_member's_sign": {"agree": 1, "disagree": 1}, "on_each_pair's_order": {"agree": 1, "disagree": 0}, "mean_difference": 0.23, "mean_absolute_difference_as_percent_of_the_mean_size": 41.8, "mean_absolute_difference_in_changes_between_members_as_percent_of_their_mean_size": 5.5}}}, {"quantity": "the adsorption energy, in eV", "methods_and_checks": ["Plane-wave PAW DFT on slabs in VASP 6.6.1, with no zero-point terms. A learned potential proposed the structures, r²SCAN+rVV10 converged them, and any other method is a single point on those. Where 17 saddles from the same search were set against experiments, mostly for small molecules on silicon and metals, r²SCAN+rVV10's energy from the gas was off by 0.38 eV on average (70% of their mean size), and too low in 16. Against seven measured activation energies of eliminations from silanes, halodisilanes and germanes in the gas, r²SCAN+rVV10 with zero-point terms was off by 0.18 eV on average (8%), and missed our mark on the changes between like reactions (0.28 eV off, or about 100% of their mean size). On those molecules ωB97M-V (7%) and CCSD(T) (5%) met our marks. The highest step of one atom's removal didn't predict the measured activation energies of eight whole etches of Si and SiO₂, and missed our mark. Three of those, all by halogens or their atoms, had a stage for which no path to a stable product was found, and the other five were off by 0.8 eV on average (about 80%). These checks, and any counts of repeated searches, are from calculations in our DFT code, another code. The quickest 26 of 28 steps that were searched afresh in both codes had the same sort of outcome, though in one a search found only a part of the path. Their r²SCAN+rVV10 barriers and other energies differed by a mean 0.018 eV (under 2%), and by at most 0.05 eV but for two reaction energies (0.13 and 0.28 eV), whose searches probably found different products. The other 2 weren't compared. RPBE has no dispersion term, so can put a state that dispersion binds, as it does a large adsorbed molecule, far too high. The methods' agreement is therefore also counted without it. A value “on a cluster” is a hybrid's on the slab, corrected to the named method on a cluster that is cut from it, and so isn't independent of that hybrid's."], "members": [{"member": "H₂O", "r²SCAN+rVV10": -1.17, "HSE06-D3(BJ)": -1.07, "rev-vdW-DF2": -1.09, "RPBE": -0.62, "ωB97M-V on a cluster": -1.01}, {"member": "none", "r²SCAN+rVV10": -0.5, "CCSD(T) on a cluster": -0.4, "HSE06-D3(BJ)": -0.44, "rev-vdW-DF2": -0.45, "RPBE": -0.21, "ωB97M-V on a cluster": -0.43}], "agreement": {"margin": 0.03, "all methods but RPBE and ωB97M-V on a cluster and CCSD(T) on a cluster": {"on_each_member's_sign": {"agree": 2, "disagree": 0}, "on_each_pair's_order": {"agree": 1, "disagree": 0}}, "all methods": {"on_each_member's_sign": {"agree": 2, "disagree": 0}, "on_each_pair's_order": {"agree": 1, "disagree": 0}}, "HSE06-D3(BJ) against r²SCAN+rVV10": {"on_each_member's_sign": {"agree": 2, "disagree": 0}, "on_each_pair's_order": {"agree": 1, "disagree": 0}, "mean_difference": 0.08, "mean_absolute_difference_as_percent_of_the_mean_size": 9.6, "mean_absolute_difference_in_changes_between_members_as_percent_of_their_mean_size": 6.0}, "rev-vdW-DF2 against r²SCAN+rVV10": {"on_each_member's_sign": {"agree": 2, "disagree": 0}, "on_each_pair's_order": {"agree": 1, "disagree": 0}, "mean_difference": 0.065, "mean_absolute_difference_as_percent_of_the_mean_size": 7.8, "mean_absolute_difference_in_changes_between_members_as_percent_of_their_mean_size": 4.5}, "RPBE against r²SCAN+rVV10": {"on_each_member's_sign": {"agree": 2, "disagree": 0}, "on_each_pair's_order": {"agree": 1, "disagree": 0}, "mean_difference": 0.42, "mean_absolute_difference_as_percent_of_the_mean_size": 50.3, "mean_absolute_difference_in_changes_between_members_as_percent_of_their_mean_size": 38.8}, "ωB97M-V on a cluster against r²SCAN+rVV10": {"on_each_member's_sign": {"agree": 2, "disagree": 0}, "on_each_pair's_order": {"agree": 1, "disagree": 0}, "mean_difference": 0.115, "mean_absolute_difference_as_percent_of_the_mean_size": 13.8, "mean_absolute_difference_in_changes_between_members_as_percent_of_their_mean_size": 13.4}}}, {"quantity": "the reaction energy, in eV", "methods_and_checks": ["Plane-wave PAW DFT on slabs in VASP 6.6.1, with no zero-point terms. A learned potential proposed the structures, r²SCAN+rVV10 converged them, and any other method is a single point on those. Where 17 saddles from the same search were set against experiments, mostly for small molecules on silicon and metals, r²SCAN+rVV10's energy from the gas was off by 0.38 eV on average (70% of their mean size), and too low in 16. Against seven measured activation energies of eliminations from silanes, halodisilanes and germanes in the gas, r²SCAN+rVV10 with zero-point terms was off by 0.18 eV on average (8%), and missed our mark on the changes between like reactions (0.28 eV off, or about 100% of their mean size). On those molecules ωB97M-V (7%) and CCSD(T) (5%) met our marks. The highest step of one atom's removal didn't predict the measured activation energies of eight whole etches of Si and SiO₂, and missed our mark. Three of those, all by halogens or their atoms, had a stage for which no path to a stable product was found, and the other five were off by 0.8 eV on average (about 80%). These checks, and any counts of repeated searches, are from calculations in our DFT code, another code. The quickest 26 of 28 steps that were searched afresh in both codes had the same sort of outcome, though in one a search found only a part of the path. Their r²SCAN+rVV10 barriers and other energies differed by a mean 0.018 eV (under 2%), and by at most 0.05 eV but for two reaction energies (0.13 and 0.28 eV), whose searches probably found different products. The other 2 weren't compared. RPBE has no dispersion term, so can put a state that dispersion binds, as it does a large adsorbed molecule, far too high. The methods' agreement is therefore also counted without it. A value “on a cluster” is a hybrid's on the slab, corrected to the named method on a cluster that is cut from it, and so isn't independent of that hybrid's. A relay comes back unchanged, so it can't change this energy. Any differences here only show which forms of the surface and the product each case's search found."], "members": [{"member": "H₂O", "r²SCAN+rVV10": -1.24, "HSE06-D3(BJ)": -0.99, "rev-vdW-DF2": -1.08, "RPBE": -1.4, "ωB97M-V on a cluster": -1.21}, {"member": "none", "r²SCAN+rVV10": -1.24, "CCSD(T) on a cluster": -1.2, "HSE06-D3(BJ)": -0.99, "rev-vdW-DF2": -1.08, "RPBE": -1.39, "ωB97M-V on a cluster": -1.21}], "agreement": {"margin": 0.03, "all methods but RPBE and ωB97M-V on a cluster and CCSD(T) on a cluster": {"on_each_member's_sign": {"agree": 2, "disagree": 0}, "on_each_pair's_order": {"agree": 0, "disagree": 0, "too_close_to_tell": 1}}, "all methods": {"on_each_member's_sign": {"agree": 2, "disagree": 0}, "on_each_pair's_order": {"agree": 0, "disagree": 0, "too_close_to_tell": 1}}, "HSE06-D3(BJ) against r²SCAN+rVV10": {"on_each_member's_sign": {"agree": 2, "disagree": 0}, "on_each_pair's_order": {"agree": 0, "disagree": 0, "too_close_to_tell": 1}, "mean_difference": 0.25, "mean_absolute_difference_as_percent_of_the_mean_size": 20.2, "mean_absolute_difference_in_changes_between_members_as_percent_of_their_mean_size": null}, "rev-vdW-DF2 against r²SCAN+rVV10": {"on_each_member's_sign": {"agree": 2, "disagree": 0}, "on_each_pair's_order": {"agree": 0, "disagree": 0, "too_close_to_tell": 1}, "mean_difference": 0.16, "mean_absolute_difference_as_percent_of_the_mean_size": 12.9, "mean_absolute_difference_in_changes_between_members_as_percent_of_their_mean_size": null}, "RPBE against r²SCAN+rVV10": {"on_each_member's_sign": {"agree": 2, "disagree": 0}, "on_each_pair's_order": {"agree": 0, "disagree": 0, "too_close_to_tell": 1}, "mean_difference": -0.155, "mean_absolute_difference_as_percent_of_the_mean_size": 12.5, "mean_absolute_difference_in_changes_between_members_as_percent_of_their_mean_size": null}, "ωB97M-V on a cluster against r²SCAN+rVV10": {"on_each_member's_sign": {"agree": 2, "disagree": 0}, "on_each_pair's_order": {"agree": 0, "disagree": 0, "too_close_to_tell": 1}, "mean_difference": 0.03, "mean_absolute_difference_as_percent_of_the_mean_size": 2.4, "mean_absolute_difference_in_changes_between_members_as_percent_of_their_mean_size": null}}}]}